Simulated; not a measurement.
{"material": "amorphous SiO₂/largely crystalline HfO₂ with an oxide layer of 75% Mg and 25% Sc", "family": "dipole layers between amorphous silica and largely crystalline hafnia", "design": {"dopant": "Mg", "codopant": "Sc", "share": 25}, "added_cations_1e14_per_cm2": {"Mg": 5.44, "Sc": 1.81}, "method": "Learned potentials made this structure. NEP89 quenched the two films, and PET-MAD relaxed them, and then, with every mass set to 25 u, melted the middle of the stack at 5000 K, held it at 3200 K for 4.5 ps, cooled it to 1400 K in 9 ps and then to 100 K, and relaxed it. r²SCAN at 500 eV (PAW, Γ point, dipole correction) then relaxed it for up to 12 steps, towards 0.12 eV/Å. Atoms tagged 0 stayed where the potentials put them, and those tagged 2 moved as one body. The undoped stacks' and crystalline oxides' values were calculated beforehand in the DFT code, with the same PAW files. A threshold shift is the vacuum step of a blank, which is the same stack with a layer of HfO₂, less this stack's.", "check_against_measurements": "This method missed its check: for six elements, differences between mean shifts were 0.32 V off, where 0.25 was allowed and predicting no change gives 0.44. That supports a large change's direction, and not its size. The other quantities are unchecked. Measured with Sc alone, in other stacks: −0.05 V for a whole film of its oxide, with fixed charge taken out (Adachi et al., ECS Transactions 11(4), 157, 2007).", "limits": "There is no silicon channel, gate metal or fixed charge, and the layer was put at the interface by hand. The potentials have no explicit long-range electrostatics. PET-MAD's energies favour large dipoles more than r²SCAN's do, so it probably exaggerates differences between layers. The slab's free faces can set its gap. The melt's height is fixed by an assumed volume for each oxide, which the added thickness mostly repeats.", "note": "This is one small glass. Its step scatters from glass to glass by 0.6 to 1.2 V, depending on the layer, so only the mean of many is a prediction. A state's shares are as the DFT code divides it among the atoms, and another division would give other shares.", "zero_of_the_shifts": "The blank only adds HfO₂ to HfO₂, which should shift nothing, yet its vacuum step lies 0.26 ± 0.05 V from that of the stack with no layer, for an unknown cause. So the zero of these shifts is unsure by about that much, and those from the blank were mostly more negative than the measured ones.", "threshold_shift_of_all_cells_V": {"mean": -0.385, "standard_error": 0.079, "cells": 128, "mean_from_the_stack_with_no_layer": -0.121}, "r2SCAN": {"vacuum_step_hafnia_less_silica_eV": -2.301, "slab_gap_eV": 3.307, "highest_filled_state_shares": {"O": 0.94, "Si": 0.04, "Hf": 0.0, "Mg": 0.01, "Sc": 0.0}, "lowest_empty_state_shares": {"O": 0.46, "Si": 0.0, "Hf": 0.52, "Mg": 0.02, "Sc": 0.0}, "threshold_shift_V": 1.011, "largest_force_left_eV_per_angstrom": 0.099, "dopants": {"Mg": {"effective_coordination_number": 3.41, "oxygen_bond_angstrom": 1.993, "share_of_its_oxygens_on_Si": 0.38, "share_of_its_oxygens_on_Hf": 0.62}, "Sc": {"effective_coordination_number": 4.01, "oxygen_bond_angstrom": 2.054, "share_of_its_oxygens_on_Si": 0.78, "share_of_its_oxygens_on_Hf": 0.33}}, "Si_O_Si_bridges": 40, "oxygens_on_one_Si": 16, "O_O_bonds": 0}, "structure_from_the_learned_potentials": {"cell_angstrom": [10.5, 10.5, 28.0], "elements": "O O O Si O Si Si Si Si O O O Si O O Si O O Si O Si O O Si O Si O Si O Si O O O O O Si O O Si O Si O O O O O O Si O O O O O O O Si O Si Si Si Si O Si O O O O O Si O O O O Hf O Hf Hf O O O O O O O O O Hf Hf O O O Hf O Hf O O O O Hf O Hf O O O Hf O Hf Hf O O O O Hf Hf Hf O Hf Hf O Hf O O O Hf Hf Hf O O O Hf O Hf O O O O O O O O Hf O O O Mg Mg Mg Sc Mg O Mg O O O O O Sc O Mg O O", "tags": "10100111100101111100001100001000111111010101001000010001111010110101010022122122122221112121112222212211211121221221111211112212122111212111122211111111111111111", "positions_angstrom": [[2.467, 4.799, 10.386], [8.64, 5.703, 7.434], [1.962, 9.72, 8.983], [5.654, 4.928, 6.624], [6.681, 10.021, 8.733], [6.13, 1.041, 9.003], [0.524, 2.451, 10.672], [1.81, 4.278, 15.795], [1.426, 4.682, 9.163], [6.353, 4.644, 8.07], [8.553, 8.902, 7.315], [1.349, 6.33, 12.665], [1.719, 0.686, 8.415], [7.975, 10.054, 12.077], [6.336, 6.259, 10.997], [9.348, 10.359, 11.286], [4.63, 1.036, 9.779], [10.476, 9.522, 12.115], [2.967, 1.622, 5.846], [2.766, 3.223, 5.534], [8.082, 9.222, 8.813], [2.188, 3.916, 7.903], [7.787, 7.742, 9.44], [2.557, 7.308, 12.16], [8.873, 7.211, 5.286], [7.969, 4.474, 8.28], [9.904, 9.843, 5.274], [2.728, 4.519, 6.488], [1.393, 2.688, 12.022], [0.227, 0.651, 5.815], [0.451, 7.987, 6.656], [4.494, 1.259, 5.352], [4.533, 3.587, 12.29], [9.189, 9.955, 9.724], [8.218, 4.996, 9.793], [2.826, 8.408, 9.276], [1.448, 1.631, 9.647], [8.692, 6.551, 14.537], [8.563, 2.838, 5.893], [2.878, 0.129, 11.565], [8.208, 5.837, 5.863], [6.892, 2.091, 9.928], [2.876, 1.287, 7.44], [5.451, 10.419, 11.853], [8.455, 3.114, 7.506], [5.592, 3.574, 5.758], [9.607, 1.628, 14.964], [9.53, 8.482, 6.102], [0.432, 0.506, 7.431], [6.58, 5.996, 5.816], [1.726, 0.815, 5.153], [2.227, 7.666, 10.604], [4.114, 5.325, 6.75], [0.811, 6.047, 8.442], [7.326, 1.817, 5.477], [7.871, 6.47, 10.437], [9.615, 8.715, 18.854], [4.201, 10.317, 10.82], [7.264, 5.776, 14.798], [1.43, 6.865, 7.19], [6.554, 9.745, 12.795], [1.761, 5.754, 6.039], [5.639, 6.712, 12.366], [0.175, 3.786, 9.804], [8.563, 4.352, 5.207], [2.558, 3.594, 14.529], [5.712, 1.647, 7.591], [4.256, 8.954, 9.867], [5.797, 2.002, 6.02], [8.912, 6.827, 11.612], [2.737, 7.598, 7.82], [9.898, 2.016, 5.511], [8.265, 3.034, 21.033], [9.738, 10.033, 22.418], [9.232, 3.387, 17.885], [9.74, 3.034, 22.418], [1.901, 8.283, 21.315], [1.982, 8.336, 19.163], [0.534, 4.782, 22.785], [3.014, 6.533, 21.03], [6.176, 8.158, 12.825], [5.735, 6.535, 20.836], [8.593, 1.285, 22.846], [3.342, 4.784, 22.844], [8.263, 6.537, 21.034], [1.42, 2.933, 16.721], [7.255, 3.09, 18.441], [2.318, 9.106, 15.146], [0.534, 8.284, 22.788], [7.666, 5.127, 19.193], [5.734, 10.034, 20.837], [3.091, 1.684, 15.478], [1.988, 4.498, 19.093], [2.444, 6.61, 18.049], [0.488, 3.033, 20.83], [5.782, 1.283, 22.793], [3.016, 3.034, 21.03], [8.594, 8.286, 22.847], [4.488, 3.032, 22.42], [8.223, 9.802, 16.366], [7.151, 1.285, 21.322], [3.341, 1.284, 22.843], [2.929, 5.02, 16.736], [0.012, 8.523, 14.884], [7.153, 4.784, 21.32], [9.776, 0.644, 17.897], [6.26, 6.268, 17.956], [0.782, 9.991, 18.708], [0.485, 10.032, 20.831], [1.323, 10.004, 16.814], [0.486, 6.534, 20.831], [8.594, 4.786, 22.845], [7.938, 9.99, 18.289], [7.149, 8.285, 21.323], [1.903, 4.782, 21.315], [1.582, 1.33, 19.193], [10.179, 6.825, 16.048], [0.59, 2.993, 18.59], [0.349, 6.284, 18.011], [4.485, 10.033, 22.421], [1.915, 7.44, 16.328], [6.586, 10.315, 14.28], [5.599, 4.34, 18.079], [9.231, 6.751, 19.061], [1.902, 1.284, 21.314], [9.739, 6.534, 22.418], [8.496, 6.689, 17.24], [5.783, 4.783, 22.79], [1.601, 0.44, 14.505], [4.486, 6.532, 22.42], [5.737, 3.033, 20.836], [5.871, 0.594, 15.938], [7.066, 2.108, 16.727], [4.447, 7.189, 18.261], [3.341, 8.284, 22.842], [5.944, 10.038, 17.683], [0.533, 1.284, 22.786], [3.931, 1.901, 17.205], [3.935, 10.198, 15.586], [4.915, 2.042, 14.757], [10.014, 0.016, 15.808], [3.013, 10.034, 21.031], [8.262, 10.035, 21.034], [5.781, 8.284, 22.795], [8.668, 2.988, 15.815], [3.767, 3.636, 18.015], [5.635, 3.651, 13.919], [10.137, 7.56, 12.866], [1.366, 0.56, 12.558], [6.317, 6.335, 16.002], [5.053, 8.994, 19.015], [7.094, 8.101, 19.139], [0.46, 5.095, 15.456], [9.874, 1.417, 11.252], [2.606, 8.47, 13.287], [6.16, 5.694, 13.538], [2.666, 4.246, 12.283], [4.01, 6.52, 12.283], [5.296, 2.721, 10.806], [7.437, 4.17, 14.92], [7.36, 1.268, 19.258]]}, "structure_after_r2SCAN": {"cell_angstrom": [10.5, 10.5, 28.0], "elements": "O O O Si O Si Si Si Si O O O Si O O Si O O Si O Si O O Si O Si O Si O Si O O O O O Si O O Si O Si O O O O O O Si O O O O O O O Si O Si Si Si Si O Si O O O O O Si O O O O Hf O Hf Hf O O O O O O O O O Hf Hf O O O Hf O Hf O O O O Hf O Hf O O O Hf O Hf Hf O O O O Hf Hf Hf O Hf Hf O Hf O O O Hf Hf Hf O O O Hf O Hf O O O O O O O O Hf O O O Mg Mg Mg Sc Mg O Mg O O O O O Sc O Mg O O", "tags": "10100111100101111100001100001000111111010101001000010001111010110101010022122122122221112121112222212211211121221221111211112212122111212111122211111111111111111", "positions_angstrom": [[2.51, 4.781, 10.338], [8.64, 5.703, 7.434], [1.959, 9.724, 8.992], [5.654, 4.928, 6.624], [6.681, 10.021, 8.733], [6.174, 1.047, 8.995], [0.504, 2.469, 10.657], [2.036, 4.155, 15.664], [1.428, 4.685, 9.149], [6.353, 4.644, 8.07], [8.553, 8.902, 7.315], [1.415, 6.324, 12.616], [1.719, 0.686, 8.415], [7.955, 10.017, 12.022], [6.338, 6.272, 10.935], [9.338, 10.361, 11.266], [4.707, 1.09, 9.819], [10.476, 9.53, 12.092], [2.967, 1.622, 5.846], [2.766, 3.223, 5.534], [8.082, 9.222, 8.813], [2.188, 3.916, 7.903], [7.794, 7.741, 9.421], [2.645, 7.242, 12.071], [8.873, 7.211, 5.286], [7.969, 4.474, 8.28], [9.904, 9.843, 5.274], [2.728, 4.519, 6.488], [1.376, 2.708, 12.002], [0.227, 0.651, 5.815], [0.451, 7.987, 6.656], [4.494, 1.259, 5.352], [4.647, 3.585, 12.117], [9.2, 9.961, 9.705], [8.218, 4.982, 9.795], [2.86, 8.431, 9.254], [1.417, 1.644, 9.63], [8.897, 6.453, 14.429], [8.563, 2.838, 5.893], [2.876, 0.241, 11.542], [8.208, 5.837, 5.863], [6.974, 2.135, 9.841], [2.876, 1.287, 7.44], [5.418, 10.386, 11.943], [8.455, 3.114, 7.506], [5.592, 3.574, 5.758], [9.763, 1.441, 14.797], [9.53, 8.482, 6.102], [0.432, 0.506, 7.431], [6.58, 5.996, 5.816], [1.726, 0.815, 5.153], [2.284, 7.604, 10.535], [4.114, 5.325, 6.75], [0.811, 6.047, 8.442], [7.326, 1.817, 5.477], [7.882, 6.47, 10.405], [9.904, 8.525, 18.791], [4.219, 10.387, 10.851], [7.467, 5.65, 14.646], [1.43, 6.865, 7.19], [6.57, 9.703, 12.811], [1.761, 5.754, 6.039], [5.685, 6.669, 12.336], [0.169, 3.812, 9.799], [8.563, 4.352, 5.207], [2.725, 3.497, 14.36], [5.712, 1.647, 7.591], [4.258, 9.023, 9.884], [5.797, 2.002, 6.02], [8.912, 6.818, 11.586], [2.737, 7.598, 7.82], [9.898, 2.016, 5.511], [8.601, 2.86, 20.893], [10.075, 9.859, 22.278], [9.548, 3.23, 17.776], [10.077, 2.859, 22.278], [2.238, 8.108, 21.174], [2.3, 8.185, 19.026], [0.871, 4.607, 22.645], [3.351, 6.358, 20.89], [6.169, 8.115, 12.854], [6.072, 6.36, 20.696], [8.93, 1.11, 22.706], [3.679, 4.609, 22.704], [8.599, 6.362, 20.894], [1.727, 2.771, 16.575], [7.579, 2.928, 18.324], [2.548, 8.977, 14.987], [0.87, 8.109, 22.648], [7.973, 4.951, 19.078], [6.071, 9.859, 20.697], [3.262, 1.586, 15.267], [2.282, 4.316, 18.948], [2.753, 6.484, 17.864], [0.824, 2.858, 20.69], [6.119, 1.108, 22.653], [3.353, 2.859, 20.889], [8.93, 8.111, 22.706], [4.825, 2.858, 22.28], [8.672, 9.39, 16.285], [7.488, 1.11, 21.182], [3.678, 1.11, 22.703], [3.192, 4.868, 16.574], [0.298, 8.389, 14.737], [7.49, 4.61, 21.18], [10.054, 0.485, 17.767], [6.557, 6.093, 17.849], [1.056, 9.809, 18.576], [0.822, 9.858, 20.691], [1.573, 9.792, 16.693], [0.822, 6.359, 20.691], [8.931, 4.612, 22.705], [8.243, 9.791, 18.124], [7.486, 8.11, 21.183], [2.24, 4.607, 21.174], [1.899, 1.142, 19.05], [10.408, 6.714, 15.903], [0.9, 2.8, 18.46], [0.668, 6.185, 17.843], [4.822, 9.858, 22.281], [2.256, 7.299, 16.146], [6.742, 10.25, 14.306], [5.89, 4.172, 17.966], [9.561, 6.558, 18.925], [2.239, 1.109, 21.174], [10.075, 6.359, 22.277], [8.773, 6.492, 17.14], [6.12, 4.608, 22.65], [1.753, 0.34, 14.428], [4.823, 6.358, 22.28], [6.074, 2.858, 20.696], [5.954, 0.608, 15.899], [7.325, 2.011, 16.593], [4.756, 7.036, 18.125], [3.677, 8.109, 22.702], [6.262, 9.916, 17.528], [0.87, 1.11, 22.645], [4.269, 1.738, 16.972], [4.108, 10.122, 15.421], [5.064, 1.98, 14.536], [10.296, -0.124, 15.674], [3.35, 9.859, 20.89], [8.599, 9.86, 20.893], [6.118, 8.109, 22.655], [8.88, 2.864, 15.597], [4.063, 3.476, 17.825], [5.82, 3.551, 13.684], [10.213, 7.536, 12.78], [1.332, 0.604, 12.517], [6.579, 6.175, 15.904], [5.398, 8.832, 18.859], [7.369, 7.947, 19.004], [0.671, 4.953, 15.376], [9.858, 1.426, 11.25], [2.817, 8.451, 13.112], [6.305, 5.627, 13.441], [2.774, 4.19, 12.203], [4.065, 6.401, 12.251], [5.353, 2.989, 10.479], [7.659, 4.045, 14.683], [7.676, 1.102, 19.118]]}, "run_times": ["melt and quench of 2 cells with the learned potential PET-MAD, 64 runs (161 atoms): 1,972 to 5,791 s each on 4 vCPUs (AMD EPYC, Intel Xeon).", "r²SCAN relaxation, 128 runs (161 atoms): 85 to 767 s each on 16 vCPUs (AMD EPYC, Intel Xeon).", "HSE06 single point, 4 runs (161 atoms): 411 to 1,130 s each on 16 vCPUs (AMD EPYC, Intel Xeon)."]}